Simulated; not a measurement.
{"formula": "ScCo6P4", "space_group": "P-6m2", "property": "relaxed structure and formation energy", "method": {"name": "r²SCAN", "program": "dft", "known_error": "On magnetic metals in our tests, it missed measured formation enthalpies by 0.08 eV per atom and volumes by 2% on average. Its competing phases and elements may have used any of our builds. Put on one zero, their energies agreed within 0.13 meV per atom in nine of ten, but about one magnetic run in fifty ended in another state."}, "notes": ["A learned potential took the relaxation's first steps, and DFT finished it. No distortion of lower symmetry was looked for, except any that an order of spins or orbitals brings, so the crystal may be unstable against one.", "The hull is built from a list of measured and predicted phases of these elements, in the same method. Most of those were relaxed by a learned potential and then loosely by DFT, which in a few left the potential's cell as it was.", "In our tests the cohesive energies of 22 transition metals missed by 0.4 eV per atom on average, and a compound carries its elements' errors in proportion.", "A label such as Co1 counts that element's sites, in the structure's order.", "The formation energy is relative to hcp Sc (ferromagnetic in r²SCAN, unlike the real metal; the moments lower that metal by about 40 meV per Sc atom), ferromagnetic fcc Co (lower in r²SCAN than its usual form) and black P (measured enthalpies usually start from red P or else from white P, which lies higher).", "Our list of phases has no other structure of this formula, so none was compared.", "r²SCAN puts the magnetic metals Cr, Fe and Co too low in energy beside many of their compounds, so one that has been made can seem unstable, most of all where that element is among its competing phases. In our tests, the formation energies of CoSb, Co₂P, Zr₂Co, HfCo₂, FeGe, FeSi and Cr₃Si lay about 0.1 to 0.2 eV per atom above measured ones, but those of Pt's alloys with Cr or Fe (CrPt₃, FePt, FePt₃ and Fe₃Pt) lay about as far below.", "r²SCAN can give a metal moments that are too large, or that the real one lacks, and can choose the wrong order."], "caution": "Some of these results are doubtful; see the notes after them.", "structure": {"cell": {"a": 6.461, "c": 3.435}, "sites": [["Sc", "1a", 0, 0, 0], ["Co", "3j", 0.534, 0.466, 0], ["Co", "3k", 0.2003, 0.7997, 0.5], ["P", "1c", "1/3", "2/3", 0], ["P", "3k", 0.8135, 0.1865, 0.5]], "relaxed_in": "r²SCAN", "before_relaxation": {"source": "a calculated one, made by putting other elements into a structure from the Materials Project or the Crystallography Open Database and relaxing it with the learned potential PET-OMat", "space_group": "P-6m2", "cell": {"a": 6.494, "c": 3.443}, "sites": [["Sc", "1a", 0, 0, 0], ["Co", "3j", 0.5345, 0.4655, 0], ["Co", "3k", 0.1998, 0.8002, 0.5], ["P", "1c", "1/3", "2/3", 0], ["P", "3k", 0.8121, 0.1879, 0.5]]}}, "values": {"formation_energy_eV_per_atom": -0.713, "energy_above_hull_meV_per_atom": 22, "cohesive_energy_eV_per_atom": 4.89, "band_gap_eV": 0.0, "states_at_fermi_level_per_eV_per_atom": 0.07, "unenhanced_sommerfeld_coefficient_mJ_per_K2_per_mol_of_atoms": 0.16, "density_g_per_cm3": 6.99, "volume_Å3_per_atom": 11.29, "magnetic_order": "antiferromagnetic", "kind_of_order_is_decided_in_this_method": true, "net_moment_μB_per_formula_unit": 0.0, "dimensions_of_bonding": 3, "is_polar": false, "nearest_neighbours_Å": {"Co–P": 2.17, "Sc–P": 2.7}, "neighbours": {"Sc": "6 P at 2.70 Å, 12 Co (6 at 2.82 and 6 at 3.25 Å) and 2 Sc at 3.44 Å [ScP₆ trigonal prism]", "Co1": "5 P (1 at 2.25 and 4 at 2.33 Å), 6 Co (2 at 2.57 and 4 at 2.62 Å) and 2 Sc at 3.25 Å", "Co2": "4 P (2 at 2.17 and 2 at 2.27 Å), 6 Co (2 at 2.58 and 4 at 2.62 Å) and 2 Sc at 2.82 Å [CoP₄ tetrahedron, angles 98 to 113°]", "P1": "9 Co (3 at 2.25 and 6 at 2.27 Å)", "P2": "6 Co (2 at 2.17 and 4 at 2.33 Å) and 2 Sc at 2.70 Å"}, "lowest_mixture_of_other_formulas": [{"formula": "ScCo5P3", "space_group": "Pnma", "share_of_atoms": 0.818, "formation_energy_eV_per_atom": -0.786, "structure_is_from": "the Materials Project"}, {"formula": "CoP", "space_group": "Pnma", "share_of_atoms": 0.182, "formation_energy_eV_per_atom": -0.505, "structure_is_from": "the Materials Project"}], "energy_above_that_mixture_meV_per_atom": 22}, "notes_on_the_results": {"notes": ["The states at the Fermi level are averaged over about 0.1 eV. Its bands overlap so little that this average may be what gives it most of them, so they and the Sommerfeld coefficient are only rough.", "Through its 6 P, Sc shares faces with 2 Sc, edges with 12 Co, and corners with 12 Co. Through its 5 P, Co1 shares edges with 2 Sc and 8 Co, and corners with 4 Sc and 12 Co (Co–P–Co 120 to 134°). Through its 4 P, Co2 shares edges with 2 Sc and 6 Co, and corners with 14 Co (Co–P–Co 98 to 142°).", "The relaxed crystal is itself among the listed phases, one from Alexandria.", "Any gap is under 0.05 eV, as the valence and conduction bands touch or nearly do.", "Its bands, in r²SCAN, touch or overlap only slightly, and that functional can close a real gap."]}, "run_times": {"relaxation_and_ground_state": ["The learned potential PET-OMat, first guess at the structure, which DFT may not use (11 atoms): 10 s on 4 vCPUs (AMD EPYC).", "r²SCAN single point, 18 runs: from 6 s (11 atoms, 112 k-points, spin-polarised) to 3.6 min (22 atoms, 216 k-points, spin-polarised, light settings) on 4 vCPUs, summing to 24 min.", "r²SCAN relaxation, 2 runs (spin-polarised, 5 steps): 61 s (11 atoms, 396 k-points) and 89 s (22 atoms, 162 k-points) on 4 vCPUs.", "r²SCAN single point, 2 runs (11 atoms, 432 k-points, spin-polarised, light settings): 7.9 to 10 min each on 4 vCPUs (Intel Xeon).", "r²SCAN single point with band energies, 3 runs (22 atoms, 448 k-points, spin-polarised): from 3.0 min (bands at 74 k-points) to 5.2 min (bands at 12 k-points) on 4 vCPUs, summing to 11 min.", "r²SCAN single point with band energies (22 atoms, 448 k-points, bands at 262 k-points, spin-polarised): 1.7 min on 16 vCPUs (AMD EPYC).", "Together these used 4.2 vCPU-hours."]}}